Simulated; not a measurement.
{"formula": "C17H11Cl2N3O", "space_group": "P-1", "property": "relaxed structure and formation energy", "method": {"name": "r²SCAN+rVV10", "program": "dft", "known_error": "On molecular and organic crystals with hydrogen in our tests, none with a Hubbard U, it put 14 formation energies 0.1 eV per atom below their measured enthalpies, and made volumes 5% too small, on average. Its competing phases and elements may have used any of our builds. Put on one zero, their energies agreed within 0.13 meV per atom in nine of ten, but about one magnetic run in fifty ended in another state."}, "notes": ["The hull is built from a list of measured and predicted phases of these elements, in the same method. Most of those were relaxed by a learned potential and then loosely by DFT, which in a few left the potential's cell as it was.", "The formation energy leaves out zero-point energy, which matters with so much hydrogen.", "The cohesive energy is relative to free atoms, and not to free molecules.", "An organic compound can lie far above the hull and still keep, since its bonds change only over high barriers.", "The groups are judged by their atoms' distances, and leave out bonds to metals.", "A label such as C1 counts that element's sites, in the structure's order.", "The formation energy is relative to graphite, H₂ molecules, O₂ molecules, N₂ molecules and Cl₂ molecules.", "Our list of phases has no other structure of this formula, so none was compared.", "In a crystal of molecules, the gap in r²SCAN+rVV10 was typically 35 to 45% narrower than by G₀W₀ in our tests."], "structure": {"cell": {"a": 5.466, "b": 11.432, "c": 12.229, "alpha": 77.45, "beta": 91.52, "gamma": 88.16}, "sites": [["C", "2i", 0.0375, 0.1788, 0.2836], ["C", "2i", 0.1088, 0.4798, 0.1736], ["C", "2i", 0.1324, 0.6944, 0.5309], ["C", "2i", 0.1227, 0.8732, 0.6236], ["C", "2i", 0.2028, 0.1068, 0.2471], ["C", "2i", 0.1909, 0.6321, 0.8111], ["C", "2i", 0.241, 0.6333, 0.4572], ["C", "2i", 0.2377, 0.7967, 0.5539], ["C", "2i", 0.282, 0.924, 0.9401], ["C", "2i", 0.3052, 0.2265, 0.057], ["C", "2i", 0.3397, 0.831, 0.0318], ["C", "2i", 0.3574, 0.1331, 0.1512], ["C", "2i", 0.4334, 0.2251, 0.5698], ["C", "2i", 0.459, 0.6732, 0.409], ["C", "2i", 0.4352, 0.9423, 0.8501], ["C", "2i", 0.455, 0.8358, 0.5026], ["C", "2i", 0.4545, 0.2444, 0.9658], ["H", "2i", 0.0377, 0.3368, 0.4316], ["H", "2i", 0.1593, 0.5549, 0.4375], ["H", "2i", 0.1226, 0.9828, 0.9391], ["H", "2i", 0.1443, 0.2851, 0.0523], ["H", "2i", 0.2168, 0.5585, 0.1534], ["H", "2i", 0.2194, 0.0158, 0.2976], ["H", "2i", 0.2645, 0.1943, 0.6084], ["H", "2i", 0.3709, 0.6687, 0.8113], ["H", "2i", 0.3923, 0.0153, 0.7786], ["H", "2i", 0.4085, 0.3161, 0.894], ["H", "2i", 0.4602, 0.0861, 0.4797], ["O", "2i", 0.1612, 0.9807, 0.6057], ["N", "2i", 0.0114, 0.303, 0.2356], ["N", "2i", 0.1351, 0.5198, 0.8517], ["N", "2i", 0.207, 0.3751, 0.2265], ["Cl", "2i", 0.1555, 0.81, 0.1477], ["Cl", "2i", 0.3967, 0.4051, 0.6787]], "relaxed_in": "r²SCAN+rVV10", "before_relaxation": {"source": "a measured one from the Crystallography Open Database", "space_group": "P-1", "cell": {"a": 5.588, "b": 11.85, "c": 12.653, "alpha": 74.79, "beta": 88.88, "gamma": 86.46}, "sites": [["C", "2i", 0.0284, 0.1803, 0.2813], ["C", "2i", 0.0914, 0.4763, 0.1748], ["C", "2i", 0.1286, 0.7028, 0.5334], ["C", "2i", 0.1296, 0.871, 0.6233], ["C", "2i", 0.1898, 0.1104, 0.2448], ["C", "2i", 0.1937, 0.6309, 0.812], ["C", "2i", 0.232, 0.6435, 0.4615], ["C", "2i", 0.2364, 0.7981, 0.5526], ["C", "2i", 0.2943, 0.9227, 0.9391], ["C", "2i", 0.3085, 0.2294, 0.0568], ["C", "2i", 0.3405, 0.8303, 0.0295], ["C", "2i", 0.3494, 0.1363, 0.1498], ["C", "2i", 0.4449, 0.227, 0.5725], ["C", "2i", 0.4458, 0.6784, 0.4111], ["C", "2i", 0.4495, 0.9396, 0.8514], ["C", "2i", 0.4505, 0.8328, 0.4983], ["C", "2i", 0.4613, 0.2464, 0.9681], ["H", "2i", 0.0139, 0.3212, 0.4309], ["H", "2i", 0.1579, 0.5808, 0.4475], ["H", "2i", 0.1595, 0.9733, 0.9373], ["H", "2i", 0.1752, 0.281, 0.0548], ["H", "2i", 0.1778, 0.5434, 0.1575], ["H", "2i", 0.2019, 0.0331, 0.2869], ["H", "2i", 0.3025, 0.2036, 0.6085], ["H", "2i", 0.3439, 0.6594, 0.8154], ["H", "2i", 0.4198, 0.0033, 0.7911], ["H", "2i", 0.4316, 0.3089, 0.9069], ["H", "2i", 0.4765, 0.1031, 0.49], ["O", "2i", 0.1701, 0.9747, 0.605], ["N", "2i", 0.0014, 0.3035, 0.2325], ["N", "2i", 0.1434, 0.5209, 0.8499], ["N", "2i", 0.19, 0.3733, 0.2246], ["Cl", "2i", 0.1492, 0.8098, 0.1426], ["Cl", "2i", 0.4156, 0.3999, 0.6746]]}}, "values": {"formation_energy_eV_per_atom": -0.013, "energy_above_hull_meV_per_atom": 354, "cohesive_energy_eV_per_atom": 5.21, "band_gap_eV": 2.41, "gap_is_direct": false, "least_direct_gap_eV": 2.48, "density_g_per_cm3": 1.53, "volume_Å3_per_atom": 10.96, "magnetic_order": "none", "covalent_groups_of_non_metals_per_formula_unit": {"C17H11Cl2N3O": 1}, "dimensions_of_bonding": 0, "is_polar": false, "nearest_neighbours_Å": {"C–H": 1.08, "C–O": 1.23, "C–N": 1.32, "C–C": 1.35, "C–Cl": 1.73}, "neighbours": {"C1": "2 C at 1.35 and 1.48 Å and 1 N at 1.41 Å", "C2 and C6": "1 H at 1.08 Å and 2 N at 1.32 to 1.36 Å (N–C–N 110 to 115°)", "C3, C5, C7, C9, C10, C13, C15, C16 and C17": "1 H at 1.08 to 1.09 Å and 2 C at 1.35 to 1.45 Å (C–C–C 119 to 129°)", "C4": "1 O at 1.23 Å and 2 C at 1.48 Å", "C8 and C12": "3 C at 1.40 to 1.48 Å", "C11 and C14": "2 C at 1.39 Å (121° apart) and 1 Cl at 1.73 to 1.74 Å", "H1, H2, H3, H4, H5, H6, H7, H8, H9, H10 and H11": "1 C at 1.08 to 1.09 Å", "O": "1 C at 1.23 Å", "N1": "2 C at 1.35 and 1.41 Å and 1 N at 1.36 Å", "N2": "2 C at 1.32 and 1.36 Å (103° apart)", "N3": "1 C at 1.32 Å and 1 N at 1.36 Å (C–N–N 102°)", "Cl1 and Cl2": "1 C at 1.73 to 1.74 Å"}, "lowest_mixture_of_other_formulas": [{"formula": "C", "share_of_atoms": 0.485}, {"formula": "NH4Cl", "space_group": "P-43m", "share_of_atoms": 0.353, "formation_energy_eV_per_atom": -0.706, "structure_is_from": "the Materials Project"}, {"formula": "NH4CH2O2N", "space_group": "Ibam", "share_of_atoms": 0.162, "formation_energy_eV_per_atom": -0.731, "structure_is_from": "the Materials Project"}], "energy_above_that_mixture_meV_per_atom": 354}, "measured": ["Measured at an unlisted temperature: a = 5.588 Å, b = 11.850 Å, c = 12.653 Å, α = 74.79°, β = 88.88° and γ = 86.46° (Dai et al., Acta Crystallographica E, 2012; COD 2234729). The relaxed volume is 7.7% smaller. In the measured cell, the relaxed fractional coordinates put every atom but H within 0.16 Å of its measured place, and every H within 0.37 Å. A measured place of H is often rough, above all where it was found with X-rays, which hardly see H and put it too near the atom that it is bonded to."], "notes_on_the_results": {"notes": ["DFT reaches this structure both by itself and after a learned potential has taken the relaxation's first steps. No distortion of lower symmetry was looked for, except any that an order of spins or orbitals brings, so the crystal may be unstable against one.", "Its volume ends 8% smaller than in the measured structure from which it began. The calculation leaves out thermal and zero-point expansion.", "The strongest bonds, judged by their lengths, form separate C₁₇H₁₁ON₃Cl₂ groups, and the shortest contact between those is H–H at 1.95 Å. Between atoms other than H it is O–O at 3.03 Å.", "No moments survive from a start with parallel spins.", "The band gap is indirect, from the zone-boundary point k = (0.5, 0, 0) to the zone-boundary point k = (0, 0.5, 0). The least direct gap lies at the zone-boundary point k = (0.5, 0, 0). Here k is in the reciprocal axes of the conventional cell."]}, "run_times": {"relaxation_and_ground_state": ["The learned potential PET-MAD, first guess at the structure, which DFT may not use (68 atoms): 60 s on 4 vCPUs (AMD EPYC).", "r²SCAN+rVV10 single point, 2 runs (68 atoms, 12 k-points, spin-polarised): 15 to 23 s each on 16 vCPUs.", "r²SCAN+rVV10 relaxation, 5 runs (68 atoms): from 16 s (16 k-points, 2 steps) to 71 s (60 k-points, 2 steps) on 16 vCPUs, summing to 3.9 min.", "r²SCAN+rVV10 single point with band energies, 3 runs (68 atoms, 16 k-points): from 18 s (bands at 29 k-points) to 41 s (bands at 87 k-points) on 16 vCPUs (Intel Xeon), summing to 88 s.", "Together these used 1.7 vCPU-hours."]}}